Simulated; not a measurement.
{"formula": "RbCaCoH6", "space_group": "F-43m", "property": "relaxed structure and formation energy", "method": {"name": "r²SCAN", "program": "dft", "known_error": "On compounds other than oxides and halides in our tests, it missed measured formation enthalpies by 0.06 eV per atom and volumes by 1.6% on average. Its competing phases and elements may have used any of our builds. Put on one zero, their energies agreed within 0.13 meV per atom in nine of ten, but about one magnetic run in fifty ended in another state."}, "notes": ["A learned potential took the relaxation's first steps, and DFT finished it. No distortion of lower symmetry was looked for, except any that an order of spins or orbitals brings, so the crystal may be unstable against one.", "The hull is built from a list of measured and predicted phases of these elements, in the same method. Most of those were relaxed by a learned potential and then loosely by DFT, which in a few left the potential's cell as it was.", "In our tests the cohesive energies of 22 transition metals missed by 0.4 eV per atom on average, and a compound carries its elements' errors in proportion.", "The formation energy leaves out zero-point energy, which matters with so much hydrogen.", "Our list of phases has no other structure of this formula, so none was compared.", "The gap in r²SCAN is typically 20 to 30% too narrow, by our tests."], "values": {"formation_energy_eV_per_atom": -0.366, "energy_above_hull_meV_per_atom": 51, "cohesive_energy_eV_per_atom": 2.76, "band_gap_eV": 2.38, "gap_is_direct": true, "least_direct_gap_eV": 2.38, "density_g_per_cm3": 2.97, "volume_Å3_per_atom": 11.85, "magnetic_order": "none", "dimensions_of_bonding": 3, "is_polar": false, "nearest_neighbours_Å": {"Co–H": 1.55, "Ca–H": 2.68, "Rb–H": 2.68}, "neighbours": {"Rb": "12 H at 2.68 Å [distorted RbH₁₂ cuboctahedron]", "Ca": "12 H at 2.68 Å [distorted CaH₁₂ cuboctahedron]", "Co": "6 H at 1.55 Å [CoH₆ octahedron]", "H": "1 Co at 1.55 Å, 2 Rb at 2.68 Å and 2 Ca at 2.68 Å"}, "shortest_distances_of_other_pairs_Å": {"Rb–Co": 3.26, "Ca–Co": 3.26, "Rb–Ca": 3.76}, "lowest_mixture_of_other_formulas": [{"formula": "Ca3Co2H12", "space_group": "P-3m1", "share_of_atoms": 0.63, "formation_energy_eV_per_atom": -0.503, "structure_is_by_analogy": true}, {"formula": "Rb3CoH6", "space_group": "Fm-3m", "share_of_atoms": 0.37, "formation_energy_eV_per_atom": -0.272, "structure_is_from": "Alexandria"}], "energy_above_that_mixture_meV_per_atom": 51}, "structure": {"cell": {"a": 7.528}, "sites": [["Rb", "4a", 0, 0, 0], ["Ca", "4b", 0.5, 0.5, 0.5], ["Co", "4c", 0.25, 0.25, 0.25], ["H", "24g", 0.0446, 0.25, 0.25]], "relaxed_in": "r²SCAN", "before_relaxation": {"source": "a calculated one, made by putting other elements into a structure from the Materials Project or the Crystallography Open Database and relaxing it with the learned potential PET-OMat", "space_group": "F-43m", "cell": {"a": 7.58}, "sites": [["Rb", "4a", 0, 0, 0], ["Ca", "4b", 0.5, 0.5, 0.5], ["Co", "4c", 0.25, 0.25, 0.25], ["H", "24g", 0.0452, 0.25, 0.25]]}}, "notes_on_the_results": {"notes": ["Through its 12 H, Ca shares faces with 4 Co, and corners with 12 Ca. Through its 6 H, Co shares faces with 4 Ca. That count leaves out Rb.", "The formation energy is relative to bcc Rb, fcc Ca, ferromagnetic fcc Co (lower in r²SCAN than its usual form) and H₂ molecules.", "No moments survive from a start with parallel spins.", "The band gap is direct, at X. The valence bands are as high at Γ, to within 0.01 eV."]}, "run_times": {"relaxation_and_ground_state": ["r²SCAN single point, 2 runs (9 atoms): 7 s (7×7×7 k-mesh) and 9 s (5×5×5 k-mesh, spin-polarised) on 4 vCPUs (Intel Xeon).", "r²SCAN relaxation (9 atoms, 5×5×5 k-mesh, 4 steps): 9 s on 4 vCPUs (Intel Xeon).", "r²SCAN single point with band energies, 2 runs (9 atoms, 5×5×5 k-mesh): 6 s (bands at 8 k-points) and 9 s (bands at 30 k-points) on 4 vCPUs (Intel Xeon).", "Together these used 2.7 vCPU-minutes."]}}